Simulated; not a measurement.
{"formula": "YPd2In7", "space_group": "I4/mmm", "property": "plasma frequency and Fermi velocity", "method": {"name": "r²SCAN", "program": "The DFT code and BoltzTraP2 26.3.1", "known_error": "In our tests on 28 metals, its plasma frequencies missed the measured ones by 13% in the median and were mostly too high, most of all in the magnets Fe and FeSn, at 1.7 and 2.6 times the measured."}, "notes": ["BoltzTraP2 interpolated the bands from 1425 irreducible k-points. The sums over the Fermi surface are at 300 K, without spin–orbit coupling. The plasma frequency is Drude's, unscreened. All electrons are taken to have one mean free path λ, which isn't calculated. Correlations that make electrons heavier are left out."], "values": {"plasma_frequency_eV": 5.25, "rms_fermi_velocity_1e5_m_per_s": 8.89, "resistivity_times_mean_free_path_1e-16_ohm_m2": 17.1, "lowest_plasma_frequency_eV": 4.18, "highest_plasma_frequency_eV": 5.71, "resistivity_times_mean_free_path_along_best_axis_1e-16_ohm_m2": 14.8, "resistivity_times_mean_free_path_along_worst_axis_1e-16_ohm_m2": 25.3}, "structure": {"cell": {"a": 4.595, "c": 21.618}, "sites": [["Y", "2a", 0, 0, 0], ["Pd", "4e", 0, 0, 0.1732], ["In", "2b", 0, 0, 0.5], ["In", "4d", 0, 0.5, 0.25], ["In", "8g", 0, 0.5, 0.1059]], "relaxed_in": "r²SCAN", "starting_structure": "a calculated one, made by putting other elements into a structure from the Materials Project or the Crystallography Open Database and relaxing it with the learned potential PET-OMat"}, "ground_state": {"method": "r²SCAN", "program": "dft", "energy_above_hull_meV_per_atom": 0, "magnetic_order": "none"}, "notes_on_the_results": {"notes": ["The plasma frequency is 5.71 eV in the ab plane and 4.18 along c, with a root mean square of 5.25. On their own k-mesh, these sums have 0.30 states per eV and atom at the Fermi level.", "The resistivity times λ is 14.8 × 10⁻¹⁶ Ω m² in the ab plane and 25.3 along c, with a harmonic mean of 17.1."]}, "run_times": {"this_property": ["r²SCAN single point with band energies (10 atoms, 243 k-points, bands at 46 k-points): 18 s on 4 vCPUs (AMD EPYC).", "r²SCAN single point with band energies, 8 runs (10 atoms, 243 k-points): from 9 s (bands at 108 k-points) to 41 s (bands at 1,425 k-points) on 16 vCPUs (AMD EPYC), summing to 2.8 min.", "BoltzTraP2, band interpolation and Boltzmann transport, 5 runs (10 atoms, 7 bands): from 7 s (46 irreducible k-points) to 25 s (1,425 irreducible k-points) on 4 vCPUs (AMD EPYC), summing to 67 s.", "Together these used 51 vCPU-minutes."]}}